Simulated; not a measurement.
{"formula": "C14H17BrCl2N2S", "space_group": "P-1", "property": "orbital make-up of the electronic states", "method": {"name": "r²SCAN+rVV10, with Löwdin's projections of the states", "program": "our DFT code", "known_error": "In our tests on 61 crystals, our DFT code and VASP agreed within 0.05 eV on a centre and 1 point on a share nine times in ten, but another choice of orbitals often changes a share by 10 to 60% of itself, and typically moves a centre by 0.1 eV, or by 0.3 for an early metal's d and 0.7 for a metal's p."}, "notes": ["Our DFT code projects the states on free atoms' orbitals, made orthogonal by Löwdin's method, and our own script averages over energy, so counts and shares are approximate.", "A shell's centre is the mean energy of the middle 80% of its filled states, over all its element's atoms, and its marks are the means around their 10% and 90% points. Its count includes its share of the bonds, so a formally empty shell has one too.", "Energies are from the valence-band top, and states are counted down to −12 eV. A shell may have gaps between its marks, so its centre is a mean and needn't be a level. Weight in a distant band can pull a mark far out, and the centre too.", "The shares of the highest filled and the lowest empty state are means over any states that are degenerate with them. Those within 0.3 eV can differ, since a flatter band nearby can outweigh that state.", "The rest of the states lies in shells that aren't named, such as most elements' outer s, or in no orbital, as between the atoms.", "These states are calculated without spin–orbit coupling, which would split Br 4p.", "The remaining notes are on the crystal's structure and ground state.", "In a crystal of molecules, the gap in r²SCAN+rVV10 was typically 35 to 45% narrower than by G₀W₀ in our tests."], "caution": "Some of these results are doubtful; see the notes after them.", "structure": {"cell": {"a": 8.658, "b": 9.304, "c": 11.606, "alpha": 103.27, "beta": 90.19, "gamma": 117.27}, "sites": [["C", "2i", -0.0034, 0.8131, 0.5532], ["C", "2i", 0.0146, 0.4376, 0.7224], ["C", "2i", 0.0464, 0.82, 0.4395], ["C", "2i", 0.0736, 0.3101, 0.6687], ["C", "2i", 0.0854, 0.5722, 0.8186], ["C", "2i", 0.1044, 0.9287, 0.6555], ["C", "2i", 0.16, 0.4105, 0.2405], ["C", "2i", 0.2087, 0.9517, 0.4323], ["C", "2i", 0.2355, 0.7343, 0.0252], ["C", "2i", 0.2562, 0.6522, 0.9], ["C", "2i", 0.2669, 0.0534, 0.6434], ["C", "2i", 0.3172, 0.5249, 0.9101], ["C", "2i", 0.3215, 0.068, 0.5326], ["C", "2i", 0.3953, 0.7873, 0.8475], ["H", "2i", 0.0152, 0.7609, 0.9035], ["H", "2i", 0.0823, 0.2488, 0.7365], ["H", "2i", 0.0632, 0.9264, 0.7434], ["H", "2i", 0.1326, 0.2838, 0.4405], ["H", "2i", 0.1326, 0.644, 0.0642], ["H", "2i", 0.2046, 0.3731, 0.6424], ["H", "2i", 0.2069, 0.8376, 0.0274], ["H", "2i", 0.2177, 0.4199, 0.9395], ["H", "2i", 0.2357, 0.2366, 0.1739], ["H", "2i", 0.3531, 0.4753, 0.8263], ["H", "2i", 0.3581, 0.7866, 0.0831], ["H", "2i", 0.3624, 0.3875, 0.306], ["H", "2i", 0.3585, 0.8836, 0.8417], ["H", "2i", 0.413, 0.7323, 0.758], ["H", "2i", 0.4342, 0.5873, 0.9756], ["H", "2i", 0.4448, 0.1701, 0.5238], ["H", "2i", 0.4796, 0.1515, 0.095], ["N", "2i", 0.0165, 0.3463, 0.1628], ["N", "2i", 0.2719, 0.3487, 0.2335], ["S", "2i", 0.1781, 0.5819, 0.346], ["Br", "1a", 0, 0, 0], ["Br", "1h", 0.5, 0.5, 0.5], ["Cl", "2i", 0.2733, 0.9763, 0.2938], ["Cl", "2i", 0.4031, 0.1993, 0.7702]], "relaxed_in": "r²SCAN+rVV10", "starting_structure": "a measured one from the Crystallography Open Database"}, "values": {"filled_shells": {"C 2p": {"electrons_per_atom": 2.8, "centre_eV": -4.89, "lower_mark_eV": -8.9, "upper_mark_eV": -1.5}, "H 1s": {"electrons_per_atom": 0.6, "centre_eV": -5.27, "lower_mark_eV": -9.3, "upper_mark_eV": -2.9}, "N 2p": {"electrons_per_atom": 3.7, "centre_eV": -6.4, "lower_mark_eV": -10.4, "upper_mark_eV": -1.5}, "S 3p": {"electrons_per_atom": 3.8, "centre_eV": -3.82, "lower_mark_eV": -7.9, "upper_mark_eV": -1.5}, "Br 4p": {"electrons_per_atom": 5.7, "centre_eV": -0.73, "lower_mark_eV": -1.2, "upper_mark_eV": -0.4}, "Cl 3p": {"electrons_per_atom": 5.1, "centre_eV": -3.3, "lower_mark_eV": -6.5, "upper_mark_eV": -1.5}}, "shares_within_0.3_eV_of_the_valence_band_top_percent": {"C 2p": 52, "N 2p": 25, "S 3p": 10, "Br 4p": 7, "H 1s": 3, "Cl 3p": 1, "the rest": 2}, "shares_within_0.3_eV_of_the_conduction_band_bottom_percent": {"C 2p": 69, "N 2p": 9, "S 3p": 8, "H 1s": 2, "Cl 3p": 2, "the rest": 10}, "shares_of_the_highest_filled_state_percent": {"C 2p": 47, "N 2p": 22, "Br 4p": 18, "S 3p": 9, "H 1s": 3, "Cl 3p": 1, "the rest": 2}, "shares_of_the_lowest_empty_state_percent": {"C 2p": 61, "N 2p": 14, "S 3p": 9, "H 1s": 3, "Cl 3p": 2, "the rest": 12}}, "ground_state": {"method": "r²SCAN+rVV10", "program": "our DFT code", "energy_above_hull_meV_per_atom": 181, "magnetic_order": "none"}, "notes_on_the_results": {"notes": ["What a shell has below the lowest energy that is counted, as in the 2s bands of N, O and F, is left out, so its count can be short. That limit may run through a band here, so the marks and centres of N 2p may depend on it."]}, "run_times": {"this_property": ["Our DFT code, r²SCAN+rVV10 single point with density of states (74 atoms, 48 k-points, 280-point k-mesh for the density of states): 4.7 min on 16 vCPUs (Intel Xeon)."]}}